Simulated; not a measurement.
{"formula": "Co4Ni8Cu", "space_group": "C2/m", "property": "plasma frequency and Fermi velocity", "method": {"name": "r²SCAN", "program": "The DFT code and BoltzTraP2 26.3.1", "known_error": "In our tests on 28 metals, its plasma frequencies missed the measured ones by 13% in the median and were mostly too high, most of all in the magnets Fe and FeSn, at 1.7 and 2.6 times the measured."}, "notes": ["The sums over the Fermi surface are at 300 K, without spin–orbit coupling. The plasma frequency is Drude's, unscreened. All electrons are taken to have one mean free path λ, which isn't calculated. Correlations that make electrons heavier are left out.", "These are the figures of the magnetic order that is given, and can change much with that order.", "The remaining notes are on the crystal's structure and ground state.", "r²SCAN puts the magnetic metals Cr, Fe and Co too low in energy beside many of their compounds, so one that has been made can seem unstable, most of all where that element is among its competing phases.", "r²SCAN can give a metal moments that are too large, or that the real one lacks, and can choose the wrong order."], "caution": "Some of these results are doubtful; see the notes after them.", "structure": {"cell": {"a": 7.664, "b": 3.544, "c": 10.244, "beta": 92.27}, "sites": [["Co", "4i", 0.1549, 0, 0.5367], ["Co", "4i", 0.3825, 0, 0.8434], ["Ni", "4i", 0.0768, 0, 0.7677], ["Ni", "4i", 0.2316, 0, 0.3089], ["Ni", "4i", 0.3079, 0, 0.0785], ["Ni", "4i", 0.4612, 0, 0.6156], ["Cu", "2a", 0, 0, 0]], "relaxed_in": "r²SCAN", "starting_structure": "a calculated one from the Alexandria database"}, "values": {"plasma_frequency_eV": 5.84, "rms_fermi_velocity_1e5_m_per_s": 4.03, "resistivity_times_mean_free_path_1e-16_ohm_m2": 9.58, "lowest_plasma_frequency_eV": 5.7, "highest_plasma_frequency_eV": 5.99, "resistivity_times_mean_free_path_along_best_axis_1e-16_ohm_m2": 9.06, "resistivity_times_mean_free_path_along_worst_axis_1e-16_ohm_m2": 9.93, "spin_polarisation_of_current_percent": 82}, "ground_state": {"method": "r²SCAN", "program": "dft", "energy_above_hull_meV_per_atom": 39, "magnetic_order": "ferromagnetic"}, "notes_on_the_results": {"notes": ["The plasma frequency is 5.99 eV at 6° from the normal to the bc plane, 5.84 along b and 5.70 at 6° from c, with a root mean square of 5.84.", "The resistivity times λ is 9.06 × 10⁻¹⁶ Ω m² along b, 9.81 at 13° from the normal to the bc plane and 9.93 at 13° from c, with a harmonic mean of 9.58.", "The mean plasma frequency is 5.58 eV for the majority spin and 1.74 eV for the minority spin, which add in squares. In these sums the two spins have 0.14 and 0.72 states per eV and atom, with root-mean-square velocities of 9.60 and 1.31 × 10⁵ m/s. With one relaxation time, the current's spin polarisation is 82%, in favour of the majority spin.", "These figures aren't quite converged: between the two densest k-meshes that were used, the lowest, the middle and the highest plasma frequency differ by 0.21, 0.20 and 0.15 eV, and their root mean square by 3%.", "A check of the slopes at some points suggests that the interpolation makes the plasma frequency about 4% too low."]}, "run_times": {"this_property": ["r²SCAN single point with band energies, 55 runs (13 atoms, 768 k-points, spin-polarised): from 80 s to 4.5 min (both of those: bands at 296 k-points) on 16 vCPUs (Intel Xeon), summing to 1.8 h.", "BoltzTraP2, band interpolation and Boltzmann transport, 4 runs (13 atoms, 22 bands): from 37 s (165 irreducible k-points) to 2.0 min (3,120 irreducible k-points) on 4 vCPUs (AMD EPYC), summing to 4.1 min.", "BoltzTraP2, band interpolation and Boltzmann transport (13 atoms, 22 bands, 8,588 irreducible k-points): 3.4 min on 32 vCPUs (AMD EPYC).", "Together these used 30 vCPU-hours."]}}